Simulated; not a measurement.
{"formula": "Sr2PdIn8", "space_group": "P4/mmm", "property": "optical response and colour of a metal", "method": {"name": "r²SCAN", "program": "dft", "known_error": "In our tests on 21 metals, its reflectance near 633 nm missed the measured one by 4 percentage points in the median, but by 19 to 28 in copper, TiN and AuAl₂, and in an earlier test by 38 in VN."}, "notes": ["The spectrum is that of independent particles, without local fields or spin–orbit coupling. The free electrons' damping isn't calculated, but taken as 0.1 eV. The transitions between bands are smeared by 0.1 eV, and their lifetimes, which would smooth peaks and dips, are left out.", "A reflectance is a flat surface's at normal incidence, and the colour is that of its mirror reflection in daylight. They and ε are means over polarisations. The film is free-standing and has that mean ε, and the sunlight is AM1.5G. The sphere is far smaller than the wavelength, and a value for a range is a mean over photon energy.", "The lowest plasmon is taken as the first energy at which ε₁ rises through zero with an ε₂ under 2, or under 5 if that zero is sharp. The strongest peak of energy loss can lie far higher. Over 8 eV ε₁ often grazes zero, so the plasmon can be many eV wide, and another zero could have counted. Its energy hasn't been tested against measurement."], "values": {"unscreened_plasma_energy_of_free_electrons_eV": 5.08, "least_unscreened_plasma_energy_over_polarisations_eV": 4.14, "polarisation_of_plasmon_and_onset": "across c", "lowest_plasmon_eV": 11.28, "interband_onset_eV": null, "reflectance_percent": {"450 nm": 74, "550 nm": 78, "633 nm": 77, "650 nm": 77}, "permittivity_at_633_nm": {"ε1": -21, "ε2": 20}, "interband_ε2": {"0.5 eV": 89, "0.75 eV": 84, "1 eV": 57, "1.25 eV": 42, "1.5 eV": 36, "2 eV": 19, "3 eV": 6.5, "5 eV": 4.1}, "plasmonic_quality_−ε1/ε2_at_633_nm": 1.1, "colour_CIELAB": {"L*": 90, "a*": -2, "b*": 2, "C*": 3}, "sunlight_absorbed_by_an_opaque_piece_percent": 23, "daylight_through_a_10_nm_film_percent": 21, "width_of_hyperbolic_range_eV": 0.0, "absorption_of_a_small_sphere_in_water_um2_per_um3": {"400 to 700 nm": 14, "700 to 1350 nm": 2.7}, "mean_interband_ε2_from_800_to_2500_nm": 60}, "structure": {"cell": {"a": 4.789, "c": 12.494}, "sites": [["Sr", "2g", 0, 0, 0.3064], ["Pd", "1a", 0, 0, 0], ["In", "2e", 0, 0.5, 0.5], ["In", "2h", 0.5, 0.5, 0.2983], ["In", "4i", 0, 0.5, 0.1196]], "relaxed_in": "r²SCAN", "starting_structure": "a calculated one from the Alexandria database"}, "ground_state": {"method": "r²SCAN", "program": "dft", "energy_above_hull_meV_per_atom": 62, "magnetic_order": "none"}, "notes_on_the_results": {"notes": ["The free electrons' plasma energy is 5.08 eV (5.5 across c and 4.1 along c). The plasmon is given for light polarised across c, where the crystal conducts best. With the transitions between bands, the lowest plasmon lies at 11.28 eV, where that polarisation's ε₁ rises through zero and ε₂, with the free electrons' part, is 0.36.", "For light polarised across c, the ε₂ of the transitions between bands is already over 1 at 0.3 eV, the lowest energy that is looked at, so no onset is given. A clear window, in which it stays under 1 just above the plasmon, is looked for only where the plasmon lies under 5 eV.", "The absorption of a small sphere of it in water has no strong, clear peak between 0.5 and 5 eV, but rises to 123 μm² per μm³ by 5 eV. The sphere's plasmon needs ε₁ near −3.5 and a small ε₂.", "From 0.48 eV to 0.62 eV, ε₁ is negative for one polarisation and positive for another. But to count as hyperbolic it has to be larger in size than ε₂ in both, and no such range is 0.05 eV wide. Within that stretch it comes nearest at 0.54 eV, where ε is −80 + 94i across c and 1.4 + 123i along c."]}, "run_times": {"this_property": ["r²SCAN single point with independent-particle optics (11 atoms, 200 k-points, 168 bands, k·p interpolation between the k-points): 2.0 min on 4 vCPUs (AMD EPYC)."]}}